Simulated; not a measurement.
{"formula": "LaOF", "space_group": "R-3m", "property": "point defect", "of": {"defect": "interstitial O"}, "method": {"name": "HSE06 supercell at one k-point, with the atoms held where r²SCAN left them after a search in PBEsol, and corrected for its size", "program": "VASP 6.6.1, with our DFT code for the band gap and the permittivities, and pydefect 0.10.1 for the correction"}, "notes": ["Charges from 0 to −2 were calculated, in a supercell of 66 atoms whose images lie 10.7 Å apart. There, at one mean-value k-point, away from Γ, VASP relaxed 14 defect structures with PBEsol, and then, with r²SCAN, the best at each charge that the defect held. A relaxation stops, often at its first step in the second functional, once it is predicted to gain under 4 meV more in the first or 8 meV in the second, and that gain is counted. One that runs out of steps may have up to 50 meV left. The size correction (after Kumagai and Oba) uses a static permittivity of 12.7 to 14.7 by axis.", "Only its likeliest places were calculated, so a lower one may have been missed. Only the nearest neighbours are listed, so longer bonds may be left out.", "The remaining notes are on the crystal's structure and ground state.", "The gap in r²SCAN is typically 20 to 30% too narrow, by our tests."], "caution": "Some of these results are doubtful; see the notes after them.", "values": {"host_band_gap_eV": 5.85, "stable_charges": [0, -2], "further_charges_may_be_stable": true, "transition_levels": [{"charges": "0/-2", "above_valence_band_eV": 2.38, "below_conduction_band_eV": 3.47}]}, "structure": {"cell": {"a": 4.049, "c": 20.224}, "sites": [["La", "6c", 0, 0, 0.2419], ["O", "6c", 0, 0, 0.1228], ["F", "6c", 0, 0, 0.3706]], "relaxed_in": "r²SCAN", "starting_structure": "a calculated one from the Materials Project"}, "ground_state": {"method": "r²SCAN", "program": "our DFT code", "energy_above_hull_meV_per_atom": 0, "magnetic_order": "none"}, "notes_on_the_results": {"notes": ["VASP then ran HSE06 on three of the defect's structures and on the perfect cell, with the atoms held. Those are the states that were stable in r²SCAN or might become so, and the hybrid hasn't tested any other charge. The valence-band top is the perfect cell's highest level, moved by r²SCAN's step from its k-point to the true top, and the gap of 5.9 eV is HSE06's by our DFT code.", "As the Fermi level rises through the gap, the defect's charge goes from 0 to −2. (0/−2) lies 2.38 eV above the valence-band top and 3.47 eV below the conduction-band bottom. It takes more than one electron at once (negative U), and there the charge −1 lies 0.20 eV higher. No positive state was found to be stable in the gap.", "Counting from the valence-band top, the study from r²SCAN's energies, in the same gap, has (0/−2) at 2.25 eV.", "At a charge of −2, it has 6 La at 2.62 to 2.65 Å, 6 O at 2.68 Å and 2 F at 2.74 Å. At a charge of 0, it has 1 O at 1.45 Å.", "Much of the conduction-band bottom lies on La, whose 4f levels r²SCAN misplaces, so the defect's levels are less sure than usual. No run was made at a positive charge, since the search stops where PBEsol shows no level of the defect's own for more holes, so such a state isn't ruled out.", "HSE06 often makes so wide a gap too narrow, by a few tenths of an eV or, in the widest, by over 2 eV, so levels may lie further from one edge or both than is given, and one just inside the true gap may be missed."], "on_the_method": {"known_error": "This sort of defect wasn't checked systematically, but donors' levels deeper than 0.1 eV were 0.3 eV from measured ones on average, and anion vacancies' 0.5 eV."}}, "run_times": {"this_property": ["Our DFT code, r²SCAN single point (6 atoms, 108 k-points): 5 s on 4 vCPUs (AMD EPYC).", "Our DFT code, HSE06 single point with band energies (6 atoms, 64 k-points, bands at 1 k-point): 16 s on 16 vCPUs (AMD EPYC).", "Our DFT code, r²SCAN single point with band energies (6 atoms, 196 k-points, bands at 4 k-points): 5 s on 4 vCPUs (AMD EPYC).", "Our DFT code, r²SCAN DFPT Γ-point phonons, permittivity and Born charges with their ground state (6 atoms, 108 k-points, further k-points of its own for the field's response): 23 s on 4 vCPUs (AMD EPYC).", "pydefect, finite-size charge corrections, 8 runs: 2 to 3 s each on 4 vCPUs, summing to 17 s.", "Its runs, timed or not, include those on the perfect crystal, and the semilocal search for the defect's structures."]}}